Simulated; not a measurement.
{"formula": "Ca3SiO5", "space_group": "R3m", "property": "point defect", "of": {"defect": "Al on Si's site", "site": ["Si", "3a", 0, 0, 0.6587]}, "method": {"name": "r²SCAN supercell at one k-point, searched from several starting structures in PBEsol, relaxed in VASP, given its energies by single points in our DFT code, corrected for its size, and set against HSE06's band edges", "program": "VASP 6.6.1 for the supercells' structures, with our DFT code for their energies, our DFT code for the band edges and the permittivity, and pydefect 0.10.1 for the correction", "known_error": "Twenty-four acceptors' levels were 0.26 eV from measured ones on average, and mostly too deep, and localised holes were up to 0.8 eV too deep; formation energies were 0.5 eV off for Schottky and Frenkel pairs, nearly all in halides, and a like calculation of neutral oxygen vacancies was 0.8 eV off. All those tests but the oxygen vacancies' had VASP's energies for the supercells, and not our DFT code's. The cells weren't relaxed again in our DFT code, which would usually change the energies only slightly. A capture's relaxation and emission peak are more sensitive to that."}, "notes": ["Charges from +1 to −1 were calculated, in a supercell of 108 atoms whose images lie 11.7 Å apart. There, at one mean-value k-point, away from Γ, VASP relaxed nine defect structures with PBEsol, and then, with r²SCAN, the best at each charge that the defect held. A relaxation stops, often at its first step in the second functional, once it is predicted to gain under 4 meV more in the first or 8 meV in the second, and that gain is counted. One that runs out of steps may have up to 50 meV left. The size correction (after Kumagai and Oba) uses a static permittivity of 8.9 to 10.8 by axis. Of three sites it is on the one that is lowest at a charge of −1, by 0.07 and 0.32 eV in PBEsol. Its other charges were started only there, and on another site its levels may differ.", "The remaining notes are on the crystal's structure and ground state.", "The gap in r²SCAN is typically 20 to 30% too narrow, by our tests."], "caution": "Some of these results are doubtful; see the notes after them.", "structure": {"cell": {"a": 7.118, "c": 25.142}, "sites": [["Ca", "9b", 0.1505, 0.8495, 0], ["Ca", "9b", 0.1663, 0.8337, 0.7769], ["Ca", "9b", 0.1828, 0.8172, 0.5547], ["Si", "3a", 0, 0, 0.2239], ["Si", "3a", 0, 0, 0.4379], ["Si", "3a", 0, 0, 0.6587], ["O", "3a", 0, 0, 0.059], ["O", "3a", 0, 0, 0.1595], ["O", "3a", 0, 0, 0.3721], ["O", "3a", 0, 0, 0.5928], ["O", "3a", 0, 0, 0.8294], ["O", "3a", 0, 0, 0.945], ["O", "9b", 0.1239, 0.8761, 0.6815], ["O", "9b", 0.125, 0.875, 0.4599], ["O", "9b", 0.208, 0.792, 0.9109]], "relaxed_in": "r²SCAN", "starting_structure": "a calculated one from the Materials Project"}, "values": {"host_band_gap_eV": 4.82, "stable_charges": [0, -1], "further_charges_may_be_stable": true, "transition_levels": [{"charges": "0/-1", "above_valence_band_eV": 1.4, "below_conduction_band_eV": 3.42, "kind": "hole localised at the defect"}], "formation_energy_with_fermi_level_at_valence_band_top_eV": {"0": 0.54, "-1": 1.94}, "formation_energy_with_fermi_level_in_mid_gap_eV": -0.47, "growth_for_these_energies": {"favours_the_defect": "most", "chemical_potentials_from_elements_at_0_K_eV": {"Al": -6.8, "Si": -8.21}, "in_equilibrium_with": ["the phases into which the crystal would decompose, in its place", "O₂ gas at 1000 K and 1 bar", "solid CaO from the Materials Project", "solid Ca₂Al₂O₅ from the Materials Project"]}, "unpaired_electrons": {"0": 1, "-1": 0}, "capture_of_a_carrier": {"charge_before": 0, "captures": "electron", "zero_phonon_line_eV": 3.42, "relaxation_energy_eV": 1.23, "mean_phonon_energy_meV": 57, "huang_rhys_factor": 21.4, "classical_barrier_to_nonradiative_capture_eV": 0.98, "emission_peak_if_radiative_eV": 2.19, "emission_width_at_300_K_eV": 0.7}}, "ground_state": {"method": "r²SCAN", "program": "our DFT code", "energy_above_hull_meV_per_atom": 52, "magnetic_order": "none"}, "notes_on_the_results": {"notes": ["The perfect crystal gains by a distortion that a defect or a carrier set off in another calculation, so it is probably unstable at 0 K, and these numbers are for the undistorted form.", "Aligned by the mean electrostatic potential, HSE06's valence-band top lies 0.74 eV below r²SCAN's, and its conduction-band bottom 0.28 eV above r²SCAN's, whose gap is 3.80 eV with the supercell's settings. Unless it is said below, a deep level stays put while those edges move, so its depth changes by that edge's shift.", "The formation energies and levels are from single points in our DFT code with r²SCAN, at the same k-point, on the structures that VASP relaxed: the perfect cell's and the defect's at charges of +1 and −1, and also as the trapped hole distorts it. The elements' energies are our DFT code's too, as the chemical potentials are. The structures, the spins, the orbitals that decide which states count and the relaxation that follows a capture are VASP's. So are r²SCAN's own gap and band edges above, and the energy by which the perfect crystal traps a carrier, which therefore compares only roughly with the energies here.", "At the level (0/−1) the hole is localised on a single O (one with 6 Ca neighbours). Its energy is taken from the orbital that it empties, in the distorted cell with that orbital filled, since r²SCAN would spread it out, and moves with the valence-band top from r²SCAN to HSE06. It isn't known whether the defect can turn positive, since no starting structure put a second hole into the first one's distortion.", "At a charge of −1, it has 4 O at 1.75 to 1.79 Å, where Si had 4 O at 1.63 to 1.66 Å. At a charge of 0 the defect has the localised hole. 69% of its orbital is on one O, with 20% in all on two more O nearby. The first O's 6 bonds to Ca, of 2.33 to 2.48 Å, lengthen by between 0.08 and 0.11 Å. Farther out, two O at 2.51 to 2.89 Å move most, by 0.14 to 0.18 Å inwards.", "These energies put the crystal 52 meV per atom above its competing phases of other formulas, so it is taken as level with them, which narrows the chemical potentials' range or fixes them.", "At a charge of 0 the defect can capture an electron from the conduction-band bottom, which frees 3.42 eV. The atoms then move, by 2.3 amu^½ Å in mass-weighted distance, and give 1.23 eV to phonons, so the emission peaks at 2.19 eV. Of that relaxation, 0.36 eV is the correction for the cell's size, mostly for the ions' polarisation beyond it. The motion and its forces are only those within the cell. By the forces that set off that motion, the phonons' mean energy is 57 meV, and so the Huang–Rhys factor is 21. That makes the band 0.63 eV wide at half its height in the cold, and 0.70 eV at 300 K. The two states' parabolas cross 0.98 eV up, which is the classical barrier to capture without light. Any error in HSE06's gap passes into these energies. Stiff modes rule the phonons' mean energy, so the Huang–Rhys factor is a lower bound. In our tests in GaN, this method's emission peaks were 0.15 to 0.9 eV too low.", "By this method a hole also traps itself in the perfect crystal, by 1.07 eV, so no more than the rest of its depth binds it to the defect.", "With the Fermi level at the valence-band top, the formation energy is 2.15 eV at a charge of +1. By these runs that charge is never stable, and in a larger cell the defect may not keep it.", "O₂ is taken as no richer than at 1000 K and 1 bar, and all else is at 0 K. With the Fermi level less than 2.88 eV below the conduction-band bottom its energy is below zero, so it would form until it had pushed the Fermi level back. No growth is in equilibrium with so unstable a crystal. Its own atoms' chemical potentials are on average 0.05 eV higher than those that are used, and one element's may be several times that, which would shift the formation energies, but not the levels.", "Only the nearest neighbours are listed, so longer bonds may be left out. HSE06 often makes so wide a gap too narrow, by a few tenths of an eV or, in the widest, by over 2 eV, so levels may lie further from one edge or both than is given, and one just inside the true gap may be missed. The edges' error also passes into the formation energies of charged states, and of those with a shallow or localised carrier.", "The remaining notes are on the crystal's structure and ground state.", "Another structure of this formula, one from the Materials Project in space group P-1, lies 36 meV per atom below the crystal."]}, "run_times": {"this_property": ["Our DFT code, r²SCAN single point, 5 runs: from 12 s (27 atoms, 25 k-points) to 97 s (108 atoms, 1 k-point, charged cell) on 4 vCPUs, summing to 6.5 min.", "Our DFT code, HSE06 single point (27 atoms, 16 k-points): 40 s on 16 vCPUs (AMD EPYC).", "Our DFT code, r²SCAN single point with band energies, 2 runs (27 atoms, 4×4×4 k-mesh): 22 s (bands at 4 k-points) and 67 s (bands at 14 k-points) on 4 vCPUs.", "Our DFT code, r²SCAN DFPT Γ-point phonons, permittivity and Born charges with their ground state (27 atoms, 25 k-points, further k-points of its own for the field's response): 68 s on 16 vCPUs (AMD EPYC).", "pydefect, finite-size charge corrections, 14 runs: 2 to 6 s each on 4 vCPUs, summing to 47 s.", "Its runs, timed or not, include those on the perfect crystal, and any on an element, but not those behind its hull of competing phases."]}}